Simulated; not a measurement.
{"guest": "N", "face": "Ir(100)", "about": "N on the face and between the atoms under it. That bears on whether it gathers at the face of a growing film of Ir, or is buried in it. The real clean face rebuilds into a denser layer, for which this cell has no room.", "coverage": "1 N atom in the cell, or 1.7 on each nm²", "method": "Plane-wave PAW DFT in VASP 6.6.1, with its usual datasets at 450 eV. rev-vdW-DF2 made the structures, from the proposals of the learned potential PET-MAD. RPBE, BEEF-vdW and r²SCAN+rVV10 are single points on those, with all lengths scaled to each one's own lattice. The face is an ideal one, in a small cell with no other defect, and energies are electronic unless they say otherwise. The slab is Ir48, 9.6 Å thick with its lowest 16 atoms held, in a cell of 0.60 nm² by 23.2 Å. Its k-mesh is 3×3 for structures and 5×5 for energies, which are extrapolated from a Gaussian smearing of 0.2 eV, and have a dipole correction. The slab's runs have no spin, and each state was tested for a magnet from one start in rev-vdW-DF2. Against rev-vdW-DF2's, lengths are +0.7% in RPBE, +0.6% in BEEF-vdW, -0.4% in r²SCAN+rVV10. A depth is measured from the surface that a ball of radius 4 Å traces as it rolls over the film's nuclei. An atom is on the face where that is negative, shallow down to 2.15 Å, and deep from there to 4.3 Å.", "search": "PET-MAD relaxed 55 starts of the atom, on the face and under it, and found 8 minima that leave the other atoms on their sites. DFT relaxed the lowest few of each zone. A zone's state is the lowest that ended there. Any structure in which whole planes of the film had slid was set aside, even if lower, since these values are for the unfaulted film. PET-MAD then tried 96 bands between near minima, and 48 pushes of the atom. A top is the highest saddle that DFT converged on the lowest route that was found between two states, and was followed down on both sides. A route may begin at any site on the face whose depth is less than −0.8 Å, since moves along the face are taken to be easier. A lower state or route may exist, and a hop this near the face needn't have the bulk's barrier.", "known_errors": ["Our check against measurements, mostly quoted ones, had only lone atoms in pure metals, with no halogen and only two on a lattice site. It added the interstitials' zero-point energies. For the deepest H's energy against the enthalpy of solution in the bulk, in 14 cases (H), rev-vdW-DF2 was off by a mean 0.11 eV (24% of their mean size), and by 21% in the changes between them, which met our mark. The first figure is 42% in RPBE, 52% in BEEF-vdW and 23% in r²SCAN+rVV10. For the face's state against the deepest, beside the enthalpy of segregation, in 15 cases (C, S, Si and H), rev-vdW-DF2 was off by a mean 0.29 eV (23% of their mean size), and by 56% in the changes between them, which missed our mark. The first figure is 25% in RPBE, 25% in BEEF-vdW and 30% in r²SCAN+rVV10. Those on a lattice site were off by 0.70 eV (50%) and 0.75 eV (79%), against measurements that we had marked beforehand as weak.", "For the barriers against measured ones, most of which are of diffusion in the bulk and were set beside the inner hop's, in 15 cases (C, H, N and O), rev-vdW-DF2 was off by a mean 0.24 eV (18% of their mean size), and by 34% in the changes between them, which missed our mark. The first figure is 17% in RPBE, 19% in BEEF-vdW and 19% in r²SCAN+rVV10.", "In random samples, the differences between a case's states and tops moved by a mean 0.01 eV (1% of their mean size) and at most 0.10 eV, in 174 cases, with two more k-points each way in rev-vdW-DF2. Lone atoms' formation energies then moved by a mean 0.01 eV (1% of their mean size) and at most 0.14 eV, in 171 cases. The Bader charges' grid wasn't tested.", "Our DFT code, a second code with its own datasets, differed on the energies between states and tops by a mean 0.02 eV (1% of their mean size) and at most 0.14 eV, in 122 cases, and in r²SCAN+rVV10 by a mean 0.02 eV (1% of their mean size) and at most 0.15 eV, in 122 cases. It didn't repeat the formation energies.", "On lattice sites, a larger slab moved those differences in rev-vdW-DF2 by a mean 0.11 eV (13% of their mean size) and at most 0.53 eV, in 18 cases, and the formation energies by a mean 0.09 eV (5% of their mean size) and at most 0.59 eV, in 20 cases.", "Between the atoms, a larger slab moved those differences in rev-vdW-DF2 by a mean 0.08 eV (4% of their mean size) and at most 0.37 eV, in 9 cases, and the formation energies by a mean 0.05 eV (4% of their mean size) and at most 0.20 eV, in 9 cases.", "With three times the starts, on the same potential, 1 of 119 states and 1 of 15 tops were new or over 0.05 eV lower."], "states": {"on the face": {"formation_energy_eV": {"from": "NH3 less 3/2 H2, in the gas", "rev-vdW-DF2": 0.66, "RPBE": 1.08, "BEEF-vdW": 0.88, "r²SCAN+rVV10": 0.73, "range": "0.42 eV, 50% of their mean size", "signs": "agree"}, "in_rev-vdW-DF2": {"depth_Å": -1.34, "height_over_the_clean_face's_outermost_atoms_Å": 0.93, "nearest_neighbours_Å": {"Ir": [2.1, 2.1, 2.11, 2.11]}, "bader_charge_e": -0.77, "largest_move_of_a_film_atom_Å": 0.07, "strain_energy_of_the_film_without_its_guests_on_the_structures_mesh_eV": 0.16, "wavenumbers_cm-1": "253 260 401", "it_and_its_neighbours_Å": "N 0.00 0.00 0.93; Ir -1.91 0.00 0.06; Ir 0.00 -1.91 0.06; Ir 0.00 1.92 0.06; Ir 1.92 0.00 0.06"}}, "shallow": {"formation_energy_eV": {"from": "NH3 less 3/2 H2, in the gas", "rev-vdW-DF2": 2.89, "RPBE": 3.29, "BEEF-vdW": 2.99, "r²SCAN+rVV10": 3.05, "range": "0.40 eV, 13% of their mean size", "signs": "agree"}, "energy_over_that_on_the_face_eV": {"rev-vdW-DF2": 2.23, "RPBE": 2.21, "BEEF-vdW": 2.11, "r²SCAN+rVV10": 2.32, "range": "0.21 eV, 9% of their mean size", "signs": "agree"}, "in_rev-vdW-DF2": {"depth_Å": 0.36, "height_over_the_clean_face's_outermost_atoms_Å": -0.46, "nearest_neighbours_Å": {"Ir": [1.93, 1.93, 1.96, 2.04]}, "bader_charge_e": -0.77, "largest_move_of_a_film_atom_Å": 0.6, "strain_energy_of_the_film_without_its_guests_on_the_structures_mesh_eV": 2.2, "wavenumbers_cm-1": "424 605 658", "it_and_its_neighbours_Å": "N 0.00 0.00 -0.46; Ir -1.38 1.00 0.46; Ir 1.00 -1.38 0.45; Ir 0.99 0.99 -1.83; Ir -1.04 -1.04 -1.87"}}, "deep": {"formation_energy_eV": {"from": "NH3 less 3/2 H2, in the gas", "rev-vdW-DF2": 3.61, "RPBE": 4.0, "BEEF-vdW": 3.73, "r²SCAN+rVV10": 3.81, "range": "0.39 eV, 10% of their mean size", "signs": "agree"}, "energy_over_that_on_the_face_eV": {"rev-vdW-DF2": 2.95, "RPBE": 2.91, "BEEF-vdW": 2.85, "r²SCAN+rVV10": 3.07, "range": "0.22 eV, 7% of their mean size", "signs": "agree"}, "in_rev-vdW-DF2": {"depth_Å": 2.49, "height_over_the_clean_face's_outermost_atoms_Å": -2.72, "nearest_neighbours_Å": {"Ir": [1.92, 1.92, 1.92, 1.92]}, "bader_charge_e": -0.82, "largest_move_of_a_film_atom_Å": 0.31, "strain_energy_of_the_film_without_its_guests_on_the_structures_mesh_eV": 1.84, "wavenumbers_cm-1": "693 703 719", "it_and_its_neighbours_Å": "N 0.00 0.00 -2.72; Ir 1.09 1.09 -3.86; Ir -1.09 -1.09 -3.86; Ir -1.09 1.10 -1.58; Ir 1.09 -1.09 -1.58"}}}, "barriers": {"rates": "By transition-state theory for one atom, at kT/h over the highest in free energy of the top and the two states, with no tunnelling or count of equivalent paths. Only that atom vibrates, harmonically and as in rev-vdW-DF2, with modes under 50 cm⁻¹ raised to that. At a top it has the two modes across its own motion.", "°C": [200, 300, 400], "from the face to the shallow state": {"route": "PET-MAD's route has 4 saddles, of which DFT tried the highest 3.", "inward": {"barrier_eV": {"rev-vdW-DF2": 2.54, "RPBE": 2.41, "BEEF-vdW": 2.37, "r²SCAN+rVV10": 2.56, "range": "0.19 eV, 8% of their mean size"}, "rev-vdW-DF2_zero_point_change_to_the_top_eV": 0.01, "rev-vdW-DF2_prefactor_at_300_°C_per_s": "3.2e+12", "log10_rate_constant_per_s": {"rev-vdW-DF2": [-14.6, -9.9, -6.6], "RPBE": [-13.3, -8.8, -5.6], "BEEF-vdW": [-12.8, -8.4, -5.3], "r²SCAN+rVV10": [-14.9, -10.1, -6.7], "range": [2.1, 1.7, 1.4]}}, "outward": {"no_single_barrier_or_rate": "On PET-MAD the route passes a minimum 1.5 eV under this state, at a depth of -1.2 Å, from which it has to climb 0.6 eV. If it is that deep, it would hold the atom, and the top's height wouldn't give the time that this way takes.", "top_over_this_state_eV": {"rev-vdW-DF2": 0.31, "RPBE": 0.21, "BEEF-vdW": 0.25, "r²SCAN+rVV10": 0.24, "range": "0.10 eV, 40% of their mean size"}}, "top_in_rev-vdW-DF2": {"depth_Å": 0.11, "height_over_the_clean_face's_outermost_atoms_Å": -0.3, "nearest_neighbours_Å": {"Ir": [1.94, 1.97, 2.03, 2.05]}, "bader_charge_e": -0.79, "largest_move_of_a_film_atom_Å": 0.81, "strain_energy_of_the_film_without_its_guests_on_the_structures_mesh_eV": 2.78, "wavenumbers_cm-1": "419 661", "it_and_its_neighbours_Å": "N 0.00 0.00 -0.30; Ir 0.83 -1.64 0.32; Ir -1.06 1.53 0.36; Ir 1.11 0.83 -1.79; Ir -0.88 -1.12 -1.78"}, "minima_on_its_two_sides_in_rev-vdW-DF2": {"outer": {"is": "shallow", "depth_Å": 0.06, "eV_against_the_top_on_the_structures_mesh": -0.01}, "inner": {"is": "shallow", "depth_Å": 0.37, "eV_against_the_top_on_the_structures_mesh": -0.34}}}, "from the shallow state to the deep state": {"route": "PET-MAD's route has 3 saddles, of which DFT tried the highest 2. DFT tried the tops of 3 routes.", "inward": {"no_single_barrier_or_rate": "In rev-vdW-DF2 on the structures' mesh, the route passes a minimum 2.20 eV under this state, at a depth of -1.3 Å, from which it has to climb 4.80 eV. That minimum would hold the atom, and the top's height wouldn't give the time that this way takes.", "top_over_this_state_eV": {"rev-vdW-DF2": 2.54, "RPBE": 2.19, "BEEF-vdW": 2.36, "r²SCAN+rVV10": 2.48, "range": "0.35 eV, 15% of their mean size"}}, "outward": {"no_single_barrier_or_rate": "In rev-vdW-DF2 on the structures' mesh, the route passes a minimum 3.01 eV under this state, at a depth of -1.3 Å, from which it has to climb 2.20 eV. That minimum would hold the atom, and the top's height wouldn't give the time that this way takes.", "top_over_this_state_eV": {"rev-vdW-DF2": 1.82, "RPBE": 1.48, "BEEF-vdW": 1.62, "r²SCAN+rVV10": 1.73, "range": "0.34 eV, 20% of their mean size"}}, "top_in_rev-vdW-DF2": {"depth_Å": 1.1, "height_over_the_clean_face's_outermost_atoms_Å": -1.3, "nearest_neighbours_Å": {"Ir": [1.91, 1.96, 1.98]}, "bader_charge_e": -0.69, "largest_move_of_a_film_atom_Å": 1.81, "strain_energy_of_the_film_without_its_guests_on_the_structures_mesh_eV": 3.37, "wavenumbers_cm-1": "557 643", "it_and_its_neighbours_Å": "N 0.00 0.00 -1.30; Ir 0.63 1.08 0.14; Ir -1.49 1.14 -1.87; Ir 0.42 -1.60 -0.21"}, "minima_on_its_two_sides_in_rev-vdW-DF2": {"outer": {"is": "with one of the film's atoms moved by over 1.5 Å", "depth_Å": 0.38, "eV_against_the_top_on_the_structures_mesh": -0.99}, "inner": {"is": "with one of the film's atoms moved by over 1.5 Å", "depth_Å": 1.44, "eV_against_the_top_on_the_structures_mesh": -0.26}}}}, "doubts": ["Some of these results are doubtful; see the notes after them."], "notes_on_the_results": {"doubts": ["The top before the shallow state is mainly a motion of other atoms than the one that goes in, so its prefactors are rough."]}, "run_times": ["rev-vdW-DF2 single points on a crystal at several volumes in VASP (1 atoms): 359 s on 16 vCPUs (AMD EPYC).", "RPBE single points on a crystal at several volumes in VASP (1 atoms): 35 s on 16 vCPUs (AMD EPYC).", "BEEF-vdW single points on a crystal at several volumes in VASP (1 atoms): 226 s on 16 vCPUs (Intel Xeon).", "r²SCAN+rVV10 single points on a crystal at several volumes in VASP (1 atoms): 80 s on 16 vCPUs (AMD EPYC).", "a search with the learned potential PET-MAD, 6 runs (48 to 49 atoms): 22 to 5,237 s each on 16 vCPUs (AMD EPYC).", "rev-vdW-DF2 relaxation of a slab in VASP, with the learned potential PET-MAD choosing the steps, 7 runs (48 to 49 atoms): 438 to 6,170 s each on 16 vCPUs (AMD EPYC).", "rev-vdW-DF2 single point on a slab in VASP, with Bader's charges by critic2, 6 runs (48 to 49 atoms): 334 to 656 s each on 16 vCPUs (AMD EPYC, Intel Xeon).", "RPBE, BEEF-vdW and r²SCAN+rVV10 single points on a slab in VASP, 6 runs (48 to 49 atoms): 2,176 to 4,247 s each on 16 vCPUs (AMD EPYC, Intel Xeon).", "rev-vdW-DF2 test for spin in VASP (48 atoms): 1,022 s on 16 vCPUs (AMD EPYC).", "rev-vdW-DF2 test for spin, force constants of a guest, and single point without it in VASP, 5 runs (49 atoms): 1,486 to 2,342 s each on 16 vCPUs (AMD EPYC, Intel Xeon).", "rev-vdW-DF2 search for a saddle in VASP, with the learned potential PET-MAD choosing the steps, 7 runs (49 atoms): 893 to 2,606 s each on 16 vCPUs (AMD EPYC, Intel Xeon).", "rev-vdW-DF2 band between two minima in VASP, with the learned potential PET-MAD choosing the steps, 2 runs (49 atoms): 2,148 to 6,193 s each on 32 vCPUs (AMD EPYC).", "rev-vdW-DF2 relaxations from a saddle's two sides in VASP, with the learned potential PET-MAD choosing the steps, 2 runs (49 atoms): 1,763 to 2,958 s each on 16 vCPUs (AMD EPYC).", "rev-vdW-DF2 relaxation of a molecule, and its single points in four functionals, in VASP, 2 runs (2 to 4 atoms): 132 to 197 s each on 16 vCPUs (AMD EPYC, Intel Xeon)."]}